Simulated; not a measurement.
{"formula": "Ga2Se3", "space_group": "Cc", "property": "point defect", "of": {"defect": "Zn on Ga's site", "site": ["Ga", "4a", 0, 0.085, 0]}, "method": {"name": "r²SCAN supercell at one k-point, searched from several starting structures in PBEsol, corrected for its size, and set against HSE06's band edges", "program": "VASP 6.6.1, with our DFT code for the band edges and the permittivity, and pydefect 0.10.1 for the correction", "known_error": "Twenty-four acceptors' levels were 0.26 eV from measured ones on average, and mostly too deep, and localised holes were up to 0.8 eV too deep; formation energies were 0.5 eV off for Schottky and Frenkel pairs, nearly all in halides, and a like calculation of neutral oxygen vacancies was 0.8 eV off."}, "notes": ["Charges from +1 to −1 were calculated, in a supercell of 50 atoms whose images lie 10.9 Å apart. There, at one mean-value k-point, away from Γ, VASP relaxed nine defect structures with PBEsol, and then, with r²SCAN, the best at each charge that the defect held. A relaxation stops, often at its first step in the second functional, once it is predicted to gain under 4 meV more in the first or 8 meV in the second, and that gain is counted. One that runs out of steps may have up to 50 meV left. The size correction (after Kumagai and Oba) uses a static permittivity of 9.5 to 12.0 by axis. Of two sites it is on the one that is lowest at a charge of −1, by 0.01 eV in PBEsol. Its other charges were started only there, and on another site its levels may differ.", "Only the nearest neighbours are listed, so longer bonds may be left out.", "The remaining notes are on the crystal's structure and ground state.", "The gap in r²SCAN is typically 20 to 30% too narrow, by our tests."], "caution": "Some of these results are doubtful; see the notes after them.", "structure": {"cell": {"a": 6.727, "b": 11.829, "c": 6.696, "beta": 108.6}, "sites": [["Ga", "4a", 0, 0.085, 0], ["Ga", "4a", 0.032, 0.2514, 0.5036], ["Se", "4a", 0.1342, 0.4146, 0.3631], ["Se", "4a", 0.145, 0.2565, 0.8898], ["Se", "4a", 0.1617, 0.0782, 0.3849]], "relaxed_in": "r²SCAN", "starting_structure": "a measured one from the Crystallography Open Database"}, "values": {"host_band_gap_eV": 2.11, "stable_charges": [0, -1], "further_charges_may_be_stable": true, "transition_levels": [{"charges": "0/-1", "above_valence_band_eV": 0.53, "below_conduction_band_eV": 1.58, "kind": "hole localised at the defect"}], "formation_energy_with_fermi_level_at_valence_band_top_eV": {"0": 0.79, "-1": 1.32}, "formation_energy_with_fermi_level_in_mid_gap_eV": 0.26, "growth_for_these_energies": {"favours_the_defect": "most", "chemical_potentials_from_elements_at_0_K_eV": {"Zn": -1.89, "Ga": -1.76}, "in_equilibrium_with": ["elemental Se", "solid ZnGa₂Se₄ from the Materials Project"]}, "unpaired_electrons": {"0": 1, "-1": 0}, "capture_of_a_carrier": {"charge_before": 0, "captures": "electron", "zero_phonon_line_eV": 1.58, "relaxation_energy_eV": 0.23, "mean_phonon_energy_meV": 27, "huang_rhys_factor": 8.6, "classical_barrier_to_nonradiative_capture_eV": 1.97, "emission_peak_if_radiative_eV": 1.35, "emission_width_at_300_K_eV": 0.27}}, "ground_state": {"method": "r²SCAN", "program": "our DFT code", "energy_above_hull_meV_per_atom": 0, "magnetic_order": "none"}, "notes_on_the_results": {"notes": ["Aligned by the mean electrostatic potential, HSE06's valence-band top lies 0.29 eV below r²SCAN's, and its conduction-band bottom 0.22 eV above r²SCAN's, whose gap is 1.60 eV with the supercell's settings. Unless it is said below, a deep level stays put while those edges move, so its depth changes by that edge's shift.", "At the level (0/−1) the hole is localised on a single Se (one with 1 Ga and 1 Zn neighbours). Its energy is taken from the orbital that it empties, in the distorted cell with that orbital filled, since r²SCAN would spread it out, and moves with the valence-band top from r²SCAN to HSE06. It isn't known whether the defect can turn positive, since no starting structure put a second hole into the first one's distortion.", "At a charge of −1, it has 4 Se at 2.35 to 2.48 Å, where Ga had 4 Se at 2.34 to 2.46 Å. At a charge of 0 the defect has the localised hole. 66% of its orbital is on one Se. The Se's bond to Ga, of 2.30 Å, lengthens by 0.10 Å, and its bond to Zn, of 2.35 Å, lengthens by 0.09 Å.", "At a charge of 0 the defect can capture an electron from the conduction-band bottom, which frees 1.58 eV. The atoms then move, by 2.3 amu^½ Å in mass-weighted distance, and give 0.23 eV to phonons, so the emission peaks at 1.35 eV. Of that relaxation, 0.07 eV is the correction for the cell's size, mostly for the ions' polarisation beyond it. The motion and its forces are only those within the cell. By the forces that set off that motion, the phonons' mean energy is 27 meV, and so the Huang–Rhys factor is 8.6. That makes the band 0.18 eV wide at half its height in the cold, and 0.27 eV at 300 K. The two states' parabolas cross 2.0 eV up, which is the classical barrier to capture without light. Any error in HSE06's gap passes into these energies. Stiff modes rule the phonons' mean energy, so the Huang–Rhys factor is a lower bound. In our tests in GaN, this method's emission peaks were 0.15 to 0.9 eV too low.", "With the Fermi level less than 0.79 eV below the conduction-band bottom its energy is below zero, so it would form until it had pushed the Fermi level back.", "The remaining notes are on the crystal's structure and ground state.", "Only estimates put some other structures of this formula higher, so one may still be lower. They rest partly on a stored DFT result in VASP's r²SCAN, shifted by a fit to the scale of our DFT code's r²SCAN, and partly on a structure that a learned potential relaxed, and DFT didn't."]}, "run_times": {"this_property": ["Our DFT code, r²SCAN single point (10 atoms, 36 k-points): 5 s on 4 vCPUs (AMD EPYC 9R05).", "Our DFT code, HSE06 single point with band energies (10 atoms, 36 k-points, bands at 1 k-point): 69 s on 16 vCPUs (AMD EPYC).", "Our DFT code, r²SCAN single point with band energies (10 atoms, 80 k-points, bands at 4 k-points): 47 s on 4 vCPUs (Intel Xeon).", "Our DFT code, r²SCAN DFPT Γ-point phonons, permittivity and Born charges with their ground state (10 atoms, 4×4×4 k-mesh, 6×6×6 k-mesh for the density and further k-points of its own for the field's response): 2.1 min on 16 vCPUs (AMD EPYC).", "pydefect, finite-size charge corrections, 14 runs: 2 to 4 s each on 4 vCPUs (AMD EPYC), summing to 37 s.", "Its runs, timed or not, include those on the perfect crystal, and any on an element, but not those behind its hull of competing phases."]}}